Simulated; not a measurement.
{"formula": "AcNiReO6", "space_group": "P312", "property": "electric field gradients and quadrupole couplings", "method": {"name": "r²SCAN+U (U = 2.4 eV on Ni)", "program": "our DFT code", "known_error": "In our tests on 74 crystals, none a known magnet or with a U, 83 quadrupole couplings lay typically 10% from the measured ones, but small ones can be far off, and in four salts with nearly degenerate d orbitals Fe's Mössbauer splittings were mostly 1.6 to 3 times too large."}, "notes": ["The gradients are for atoms at rest. Vzz is the tensor's principal value of largest size. A coupling is the size of eQVzz/h, for the isotope's tabulated quadrupole moment Q (Stone, IAEA, INDC(NDS)-0833, 2021). The gradients are calculated with harder PAW data than usual, which can change the gradients at elements other than Re by about a tenth.", "Spin–orbit coupling is left out, which can move the gradients at and beside Re. In our tests it moved some heavy elements' by next to nothing, and Bi's in Bi₂Se₃ by over half.", "The gradient at Ni is less sure than the known error says. In our repeats of gradients over 0.3 × 10²¹ V/m² that passed our other checks, our DFT code's and VASP's sizes differed by over a quarter at 17 of 48 sites of Ni and 12 of 44 of Ir, against 4% of all others.", "The gradients are those of the magnetic state, whose order, uneven filling of the orbitals or slight distortion can give a site a gradient or an asymmetry that the structure's symmetry forbids. Where it makes a site's atoms differ, the largest is given. An NQR line leaves out the hyperfine field of that order, which would split it.", "The remaining notes are on the crystal's structure and ground state.", "In our tests on oxides of divalent Mn or Ni, the gap in r²SCAN with a U was mostly too narrow, by up to 1.8 eV.", "r²SCAN+U can choose the wrong magnetic order, or give one to a crystal that really has none."], "caution": "The crystal's structure or ground state is in some doubt; see the notes after the results.", "values": {"sites": {"Ni": {"Vzz_1e21_V_per_m2": 0.136, "asymmetry": 0.0, "isotope": "61Ni", "quadrupole_coupling_size_MHz": 0.531, "highest_NQR_line_MHz": 0.266}, "Ac": {"Vzz_1e21_V_per_m2": -9.49, "asymmetry": 0.0}, "Re": {"Vzz_1e21_V_per_m2": 0.5, "asymmetry": 0.0, "Vzz_axis": "along c", "isotope": "187Re", "quadrupole_coupling_size_MHz": 23.5, "highest_NQR_line_MHz": 7.05}, "O": {"Vzz_1e21_V_per_m2": 2.11, "asymmetry": 0.25, "isotope": "17O", "quadrupole_coupling_size_MHz": 1.3, "highest_NQR_line_MHz": 0.386}}}, "structure": {"cell": {"a": 5.235, "c": 5.256}, "sites": [["Ni", "1a", 0, 0, 0], ["Ac", "1d", "1/3", "2/3", 0.5], ["Re", "1e", "2/3", "1/3", 0], ["O", "6l", 0.3575, 0.0588, 0.7951]], "relaxed_in": "r²SCAN+U (U = 2.4 eV on Ni)", "starting_structure": "a calculated one from the Alexandria database"}, "ground_state": {"method": "r²SCAN+U", "program": "our DFT code", "energy_above_hull_meV_per_atom": 40, "magnetic_order": "ferromagnetic", "kind_of_order_is_decided_in_this_method": false}, "notes_on_the_results": {"notes": ["By Löwdin's projections, Re's d orbitals hold 4.47 electrons, and dxy + dx²−y² − (dxz + dyz)/2 − dz² is +0.04, with z along the axis of Vzz. These counts move charge from anions to cations, so they compare only between sites with like neighbours, and to about 0.03 electron. A positive imbalance makes Vzz more positive, but uneven p orbitals, which aren't counted, often outweigh it.", "The remaining notes are on the crystal's structure and ground state.", "The magnetic order is undecided, since the lowest states are too close to rank with confidence.", "The gap depends on the order: in r²SCAN+U and on the same k-points, another state, with opposed spins and no net moment, has a gap that is 0.08 eV wider."]}, "run_times": {"this_property": ["Our DFT code, r²SCAN+U single point with electric field gradients (9 atoms, 384 k-points, spin-polarised, 800 eV cutoff): 3.4 min on 4 vCPUs (Intel Xeon).", "Our DFT code, r²SCAN+U single point (9 atoms, 384 k-points, spin-polarised): 49 s on 4 vCPUs (Intel Xeon).", "Together these used 17 vCPU-minutes."]}}